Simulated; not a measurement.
{"formula": "MgGa2Se4", "space_group": "R-3m", "property": "refractive index and optical absorption", "method": {"name": "r²SCAN+rVV10 by independent particles, moved to HSE06's gap, without excitons, local fields, phonons or spin–orbit coupling", "program": "dft", "known_error": "In our tests on 54 crystals with direct gaps over 1.2 eV, it missed the refractive index measured below the gap by 3% on average, while Abbe numbers were about a quarter too high, and absorption near the edge was often only half the measured."}, "notes": ["Local fields would lower the index and the absorption most for light polarised perpendicular to its layers. In our tests on four layered semiconductors, that index less the one within the layers was 0.2 to 0.6 too high, so a large birefringence may be half the real one, and a small one many times too small or of the wrong sign.", "The onsets share the error of HSE06's gap. In our tests on 150 semiconductors to which it gave 1 to 4 eV, HSE06 missed the measured gap by 0.3 eV on average, and was up to about 1 eV too narrow in ionic ones."], "caution": "Some of these results are doubtful; see the notes after them.", "structure": {"cell": {"a": 3.885, "c": 38.583}, "sites": [["Mg", "3a", 0, 0, 0], ["Ga", "6c", 0, 0, 0.237], ["Se", "6c", 0, 0, 0.1243], ["Se", "6c", 0, 0, 0.2968]], "relaxed_in": "r²SCAN+rVV10", "starting_structure": "a calculated one from the Alexandria database"}, "values": {"refractive_index_at_long_wavelengths": 2.54, "electronic_permittivity": 6.44, "refractive_index_at_589_nm": 2.73, "refractive_index_at_589_nm_by_polarisation": {"across c": 2.67, "along c": 2.85}, "birefringence_at_long_wavelengths": 0.122, "birefringence_at_589_nm": 0.186, "abbe_number": null, "onset_of_direct_absorption_at_1_per_μm_eV": 2.25, "onset_above_band_gap_eV": 0.99, "onset_of_direct_absorption_at_10_per_μm_eV": 3.47, "direct_absorption_at_589_nm_per_μm": 0.68, "efficiency_of_an_ideal_solar_cell_0.5_μm_thick_by_direct_absorption_percent": 18.0}, "measured": ["Measured on MgGa2Se4 (I-4): size of the birefringence 0.048 (at 546 nm, polarizing microscope with Berek compensator)."], "ground_state": {"method": "r²SCAN+rVV10", "program": "dft", "energy_above_hull_meV_per_atom": 11, "magnetic_order": "none"}, "notes_on_the_results": {"notes": ["Every transition is moved up by 0.48 eV, which makes the least direct gap 1.26 eV, as in HSE06. That is also its band gap.", "The transition across r²SCAN+rVV10's least direct gap, at Γ, is weak: its Kane energy 2|p|²/m is 0.77 eV, as a mean over polarisations (1.1 across c and 0.00 along c). That is summed over the 2 transitions within about 0.03 eV of the lowest. The first transition at that point whose mean Kane energy is 1 eV or more lies 0.97 eV higher.", "Direct absorption that is under 1 per μm, but can still matter in a thick piece, begins at the least direct gap of 1.26 eV.", "Some polarisation reaches 1 per μm at 2.25 eV, and at 2.34 eV all of them do, a spread of 0.10 eV. By axis, it is first reached at 2.34 eV across c and 2.25 eV along c.", "Up to 8 eV, the mean ε₂, smoothed by 0.1 eV, has peaks of 14 at 5.4 eV and 11 at 7.1 eV.", "Light of 589 nm lies above the direct gap, so the index there is the real part of a complex one, which we haven't tested and which can change fast with the wavelength. The mean index rises by 0.1579 from 656 to 486 nm, for an Abbe number of 11.0, which doesn't count, since the crystal absorbs at or near those wavelengths.", "Sunlight (AM1.5G) offers 37.1 mA/cm² above the band gap of 1.26 eV, of which a film 500 nm thick on a mirror, with no reflection at its front, absorbs 20.6. With only the radiative loss of a perfect absorber with that gap, a film's efficiency would be 18.0%.", "Spin–orbit coupling, which is left out, narrows the least direct gap by 0.14 eV, and may move the onsets by as much.", "The remaining notes are on the crystal's structure and ground state.", "The crystal lies 11 meV per atom above another structure of this formula, one built by analogy with a form of ZnGa₂Se₄, in space group I-4.", "At its size, the gap in r²SCAN+rVV10 is typically 20 to 40% too narrow, by our tests, and can be under half the real one."]}, "run_times": {"this_property": ["HSE06 single point with band energies (7 atoms, 98 k-points, bands at 2 k-points): 20 s on 16 vCPUs (AMD EPYC).", "r²SCAN+rVV10 single point with independent-particle optics (7 atoms, 200 k-points, 82 bands, k·p interpolation between the k-points): 33 s on 4 vCPUs (AMD EPYC).", "r²SCAN+rVV10 single point with independent-particle optics (7 atoms, 200 k-points, 1 k-point for the optics, 11 empty bands): 16 s on 4 vCPUs (AMD EPYC).", "Together these used 8.6 vCPU-minutes."]}}